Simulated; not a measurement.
{"formula": "Y4FeSb", "space_group": "C2/c", "property": "relaxed structure and formation energy", "method": {"name": "r²SCAN", "program": "dft", "known_error": "On magnetic metals in our tests, it missed measured formation enthalpies by 0.08 eV per atom and volumes by 2% on average. Its competing phases and elements may have used any of our builds. Put on one zero, their energies agreed within 0.13 meV per atom in nine of ten, but about one magnetic run in fifty ended in another state."}, "notes": ["A learned potential took the relaxation's first steps, and DFT finished it. No distortion of lower symmetry was looked for, except any that an order of spins or orbitals brings, so the crystal may be unstable against one.", "The values with spin–orbit coupling rest on a further run, with no atom moved and the spins started along c. All the others leave it out.", "The hull is built from a list of measured and predicted phases of these elements, in the same method. Most of those were relaxed by a learned potential and then loosely by DFT, which in a few left the potential's cell as it was.", "In our tests the cohesive energies of 22 transition metals missed by 0.4 eV per atom on average, and a compound carries its elements' errors in proportion.", "The states at the Fermi level are averaged over about 0.1 eV.", "A label such as Y1 counts that element's sites, in the structure's order.", "Our list of phases has no other structure of this formula, so none was compared.", "r²SCAN puts the magnetic metals Cr, Fe and Co too low in energy beside many of their compounds, so one that has been made can seem unstable, most of all where that element is among its competing phases. In our tests, the formation energies of CoSb, Co₂P, Zr₂Co, HfCo₂, FeGe, FeSi and Cr₃Si lay about 0.1 to 0.2 eV per atom above measured ones, but those of Pt's alloys with Cr or Fe (CrPt₃, FePt, FePt₃ and Fe₃Pt) lay about as far below.", "r²SCAN can give a metal moments that are too large, or that the real one lacks, and can choose the wrong order."], "structure": {"cell": {"a": 8.991, "b": 13.46, "c": 6.124, "beta": 116.49}, "sites": [["Y", "8f", 0.1131, 0.1742, 0.0755], ["Y", "8f", 0.2181, 0.4295, 0.3257], ["Fe", "4e", 0, 0.9994, 0.25], ["Sb", "4e", 0, 0.6259, 0.25]], "relaxed_in": "r²SCAN", "before_relaxation": {"source": "a calculated one from the Alexandria database", "space_group": "C2/c", "cell": {"a": 8.827, "b": 13.217, "c": 6.061, "beta": 113.45}, "sites": [["Y", "8f", 0.1081, 0.1658, 0.0641], ["Y", "8f", 0.2204, 0.429, 0.3494], ["Fe", "4e", 0, 0.9997, 0.25], ["Sb", "4e", 0, 0.6276, 0.25]]}}, "values": {"formation_energy_eV_per_atom": -0.392, "energy_above_hull_meV_per_atom": 104, "cohesive_energy_eV_per_atom": 4.34, "band_gap_eV": 0.0, "states_at_fermi_level_per_eV_per_atom": 0.51, "unenhanced_sommerfeld_coefficient_mJ_per_K2_per_mol_of_atoms": 1.2, "density_g_per_cm3": 5.34, "volume_Å3_per_atom": 27.64, "magnetic_order": "antiferromagnetic", "kind_of_order_is_decided_in_this_method": true, "net_moment_μB_per_formula_unit": 0.0, "formation_energy_with_spin_orbit_eV_per_atom": -0.393, "band_gap_with_spin_orbit_eV": 0.0, "states_at_fermi_level_with_spin_orbit_per_eV_per_atom": 0.51, "dimensions_of_bonding": 3, "is_polar": false, "nearest_neighbours_Å": {"Y–Fe": 2.87, "Y–Sb": 3.2}, "neighbours": {"Y1": "2 Fe at 2.94 and 2.95 Å, 2 Sb at 3.22 and 3.23 Å and 8 Y at 3.47 to 3.71 Å", "Y2": "2 Fe at 2.87 and 2.93 Å, 3 Sb (1 at 3.20, 1 at 3.27 and 1 at 3.96 Å) and 8 Y at 3.47 to 3.71 Å", "Fe": "8 Y at 2.87 to 2.95 Å and 2 Fe at 3.06 Å", "Sb": "10 Y (8 at 3.20 to 3.27 and 2 at 3.96 Å)"}, "lowest_mixture_of_other_formulas": [{"formula": "Y5Sb3", "space_group": "P6_3/mcm", "share_of_atoms": 0.41, "formation_energy_eV_per_atom": -1.094, "structure_is_from": "the Materials Project"}, {"formula": "Y", "share_of_atoms": 0.333}, {"formula": "Y6Fe13Sb", "space_group": "I4/mcm", "share_of_atoms": 0.256, "formation_energy_eV_per_atom": -0.187, "structure_is_by_analogy": true}], "energy_above_that_mixture_meV_per_atom": 104}, "notes_on_the_results": {"notes": ["The formation energy is relative to hcp Y (ferromagnetic in r²SCAN, unlike the real metal; the moments lower that metal by about 40 meV per Y atom), ferromagnetic bcc Fe and rhombohedral Sb."]}, "run_times": {"relaxation_and_ground_state": ["The learned potential PET-OMat, first guess at the structure, which DFT may not use (12 atoms): 8 s on 4 vCPUs (Intel Xeon).", "r²SCAN single point (12 atoms, 36 k-points, spin-polarised): 38 s on 4 vCPUs (AMD EPYC).", "r²SCAN single point, 16 runs: from 8 s (12 atoms, 175 k-points, light settings) to 2.2 min (24 atoms, 90 k-points, spin-polarised, light settings) on 16 vCPUs (AMD EPYC), summing to 14 min.", "r²SCAN relaxation, 2 runs (spin-polarised, 6 steps): 48 s (12 atoms, 126 k-points) and 92 s (24 atoms, 72 k-points) on 16 vCPUs (AMD EPYC).", "r²SCAN single point (12 atoms, 175 k-points, spin-polarised, light settings): 50 s on 16 vCPUs (AMD EPYC).", "r²SCAN single point with band energies (24 atoms, 144 k-points, bands at 146 k-points, spin-polarised): 2.2 min on 16 vCPUs (AMD EPYC).", "r²SCAN single point with density of states (24 atoms, 40 k-points, 320-point k-mesh for the density of states, spin-polarised): 60 s on 16 vCPUs (AMD EPYC).", "r²SCAN+SOC single point with density of states (24 atoms, 40 k-points, 320-point k-mesh for the density of states): 5.0 min on 16 vCPUs (AMD EPYC).", "Together these used 6.8 vCPU-hours."]}}